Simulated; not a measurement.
{"material": "amorphous Zn₀.₉Y₀.₁O₁.₀₅ on 4H-SiC", "family": "amorphous insulators on GaN and silicon carbide", "design": {"channel": "4H-SiC", "host": "Zn", "guest": "Y", "share": 0.1, "nitrogen": 0}, "what": "one cell of amorphous Zn₀.₉Y₀.₁O₁.₀₅", "formula": "Y6Zn58O67", "method": "Quenched from the melt with the learned potential PET-MAD, which also gave the vibrations, and relaxed with its cell in r²SCAN (our DFT code). The gap with vibrations is from one snapshot, so its difference from the gap at rest is noisy. A gap is at Γ. It passes over one filled level for every 20 anions, and up to as many empty ones that are spread over fewer than ten atoms. The optical permittivity is from r²SCAN in VASP.", "check_against_measurements": {"summary": "Barriers for holes were compared with 18 photoemission values from three groups, mostly of simple oxides on GaN. A change of insulator within one group's values was 0.63 eV off, against 1.03 eV for predicting no change, but among the metal oxides alone it was hardly better than predicting no change. Barriers for electrons failed the same check (1.6 eV off, no better than no change), and oxynitrides, the interface's own dipole and the other properties are unchecked.", "properties": {"barrier for holes": {"bar": "missed, with an error in a change of 0.63 eV, where 0.5 was allowed and predicting no change gives 1.03", "least_change_taken_as_resolved": "0.65 eV"}}, "failed": {"barrier for electrons": "an error in a change of 1.63 eV, against a bar of 0.50 and 1.60 for predicting no change"}}, "known_limit": "Against 12 measured cases on GaN and SiC, ten of this method's conduction edges were within about 0.8 eV, as often high as low. MgO's was about 3 eV too low, and that of an oxide of Al and Ti 1.5 eV too high. So a change in the barrier for electrons between insulators was no better than predicting none.", "caveats": ["By our own rule, a cell is partly crystallised if its cations' strongest Bragg peak is over half a perfect crystal's. Glassy ones have 0.15 to 0.4 of it, and some lie between.", "The hybrid's gaps of these glasses can miss those of real films by about 2 eV either way. Silica's is 9.9 eV against a measured 8.9 (Afanas'ev and Stesmans, 2000), and MgO's barriers on GaN are 2.3 eV for holes and 0.1 for electrons, against a measured 1.2 and 2.8 (Supardan and colleagues, 2019)."], "quench_ps": 15.0, "partly_crystallised": false, "density_g_cm3": 5.524, "optical_permittivity_zz": 4.282, "gap_ev": {"r2scan": 1.509, "hse06": 2.686, "dielectric_dependent_pbe0": 3.251, "dielectric_dependent_pbe0_with_vibrations": 3.109}, "cations": {"Y": {"anions_around": 6.167, "median_bond_angstrom": 2.287}, "Zn": {"anions_around": 4.017, "median_bond_angstrom": 1.992}}, "largest_force_left_ev_angstrom": 0.055, "structure_from_learned_potential": {"lattice_angstrom": [[11.763, 0.0, 0.0], [0.0, 11.763, 0.0], [0.0, 0.0, 11.763]], "sites_fractional": [["O", 0.0616, 0.7841, 0.2309], ["O", 0.9899, 0.6011, 0.7336], ["Y", 0.9808, 0.014, 0.7862], ["O", 0.4593, 0.3203, 0.0036], ["O", 0.84, 0.4253, 0.3618], ["Zn", 0.9528, 0.2752, 0.6922], ["O", 0.2284, 0.3533, 0.4343], ["Zn", 0.3132, 0.2573, 0.0604], ["O", 0.2406, 0.6424, 0.1012], ["Zn", 0.3261, 0.5228, 0.1832], ["O", 0.8175, 0.6504, 0.3283], ["Zn", 0.5768, 0.6565, 0.1345], ["Zn", 0.8026, 0.058, 0.3365], ["Zn", 0.9688, 0.1183, 0.5084], ["O", 0.7567, 0.7075, 0.8617], ["Y", 0.3269, 0.6475, 0.7306], ["O", 0.9043, 0.3586, 0.0897], ["Zn", 0.9908, 0.8989, 0.1111], ["Zn", 0.7801, 0.2593, 0.1371], ["O", 0.5989, 0.3821, 0.4701], ["Zn", 0.3072, 0.7762, 0.989], ["Y", 0.3249, 0.8361, 0.4519], ["Zn", 0.7617, 0.7884, 0.2606], ["Zn", 0.9817, 0.6463, 0.3701], ["O", 0.0211, 0.536, 0.2226], ["O", 0.7542, 0.9067, 0.3848], ["Zn", 0.8779, 0.304, 0.9339], ["O", 0.5912, 0.6094, 0.4846], ["O", 0.3412, 0.515, 0.5917], ["Zn", 0.2255, 0.7357, 0.2421], ["Zn", 0.5967, 0.7314, 0.6014], ["O", 0.1082, 0.1321, 0.6082], ["O", 0.6768, 0.3854, 0.1789], ["O", 0.3157, 0.8696, 0.2619], ["O", 0.9699, 0.0458, 0.3589], ["O", 0.387, 0.8003, 0.8383], ["Zn", 0.2728, 0.8888, 0.7474], ["O", 0.5979, 0.8891, 0.8344], ["Zn", 0.0076, 0.3952, 0.3806], ["Zn", 0.2641, 0.1347, 0.7652], ["Zn", 0.2134, 0.5441, 0.949], ["Zn", 0.7492, 0.0091, 0.037], ["O", 0.3816, 0.0134, 0.727], ["Zn", 0.1637, 0.0236, 0.97], ["Zn", 0.0368, 0.1361, 0.2376], ["Zn", 0.4906, 0.6348, 0.3581], ["Zn", 0.2312, 0.2882, 0.2882], ["O", 0.9696, 0.7804, 0.4729], ["O", 0.8129, 0.477, 0.5911], ["O", 0.8748, 0.0177, 0.6106], ["O", 0.1081, 0.3731, 0.7028], ["O", 0.479, 0.7642, 0.0519], ["O", 0.9878, 0.8329, 0.7266], ["Zn", 0.7472, 0.5538, 0.4524], ["Zn", 0.2388, 0.5189, 0.4593], ["Zn", 0.8652, 0.6996, 0.7196], ["O", 0.5781, 0.0465, 0.0481], ["Zn", 0.7324, 0.5461, 0.937], ["O", 0.3149, 0.6474, 0.3651], ["O", 0.0907, 0.436, 0.9589], ["Zn", 0.592, 0.8876, 0.3914], ["O", 0.5146, 0.6407, 0.7128], ["Zn", 0.7465, 0.8806, 0.7823], ["O", 0.9713, 0.665, 0.9831], ["Zn", 0.0684, 0.3954, 0.1277], ["Zn", 0.7414, 0.1126, 0.6001], ["Zn", 0.5722, 0.2051, 0.9839], ["O", 0.3, 0.1565, 0.2089], ["Zn", 0.9761, 0.5276, 0.8774], ["Zn", 0.062, 0.6513, 0.1161], ["O", 0.3603, 0.0334, 0.467], ["O", 0.5625, 0.3909, 0.7223], ["Y", 0.8331, 0.5037, 0.1977], ["O", 0.4868, 0.5237, 0.2206], ["O", 0.5765, 0.1278, 0.5892], ["O", 0.3067, 0.9436, 0.021], ["O", 0.5799, 0.7555, 0.2743], ["O", 0.5669, 0.535, 0.9554], ["O", 0.8068, 0.0055, 0.8731], ["O", 0.5182, 0.9867, 0.2823], ["O", 0.9819, 0.2104, 0.8418], ["Zn", 0.2568, 0.9978, 0.1742], ["O", 0.5553, 0.1443, 0.8306], ["Zn", 0.5156, 0.4863, 0.5846], ["Zn", 0.1491, 0.2875, 0.5581], ["Zn", 0.0347, 0.8922, 0.3604], ["Zn", 0.7297, 0.4046, 0.7182], ["O", 0.1571, 0.9134, 0.4677], ["O", 0.1989, 0.693, 0.8768], ["O", 0.8218, 0.8687, 0.1185], ["O", 0.0951, 0.0268, 0.1392], ["O", 0.247, 0.3869, 0.1492], ["Y", 0.5568, 0.718, 0.8759], ["Zn", 0.5519, 0.4293, 0.0845], ["O", 0.246, 0.7784, 0.623], ["Zn", 0.7991, 0.332, 0.4894], ["O", 0.7333, 0.6256, 0.0893], ["O", 0.0653, 0.5327, 0.4659], ["Zn", 0.4734, 0.0027, 0.5949], ["O", 0.3255, 0.4865, 0.8401], ["O", 0.784, 0.2426, 0.7023], ["O", 0.0612, 0.2886, 0.2645], ["Zn", 0.2789, 0.4011, 0.6995], ["Zn", 0.1237, 0.2992, 0.8681], ["O", 0.968, 0.2898, 0.5245], ["O", 0.7372, 0.2232, 0.9749], ["Zn", 0.5755, 0.3867, 0.3095], ["O", 0.3374, 0.2522, 0.6843], ["O", 0.7582, 0.1762, 0.4442], ["Zn", 0.0556, 0.7698, 0.8688], ["O", 0.7495, 0.7903, 0.6399], ["Zn", 0.5004, 0.2318, 0.7025], ["Zn", 0.8399, 0.8709, 0.5255], ["Zn", 0.5991, 0.1059, 0.2022], ["Zn", 0.47, 0.8672, 0.1796], ["Zn", 0.8273, 0.7467, 0.0079], ["Zn", 0.4059, 0.1076, 0.3284], ["O", 0.7681, 0.1047, 0.1839], ["Zn", 0.723, 0.1444, 0.8256], ["Zn", 0.9868, 0.4995, 0.6092], ["Zn", 0.5906, 0.2159, 0.4527], ["O", 0.2286, 0.1879, 0.9357], ["O", 0.5268, 0.2216, 0.3001], ["Zn", 0.2169, 0.0566, 0.5274], ["Y", 0.4644, 0.9852, 0.8977], ["O", 0.1682, 0.0035, 0.7996], ["O", 0.0268, 0.9142, 0.9514], ["O", 0.5038, 0.851, 0.5256], ["Zn", 0.4776, 0.4273, 0.8602], ["O", 0.8263, 0.4448, 0.8561], ["Zn", 0.0826, 0.8069, 0.5922]]}, "structure_after_r2scan": {"lattice_angstrom": [[11.705, 0.065, 0.184], [0.065, 11.82, -0.025], [0.184, -0.025, 11.731]], "sites_fractional": [["O", 0.0579, 0.7823, 0.2309], ["O", 0.992, 0.6025, 0.7217], ["Y", 0.9826, 0.0182, 0.7784], ["O", 0.4566, 0.3226, 0.004], ["O", 0.8379, 0.4284, 0.3622], ["Zn", 0.9589, 0.2799, 0.6947], ["O", 0.2361, 0.3534, 0.4376], ["Zn", 0.3119, 0.2549, 0.0618], ["O", 0.2394, 0.6408, 0.1013], ["Zn", 0.3262, 0.5217, 0.1782], ["O", 0.8172, 0.6508, 0.3233], ["Zn", 0.5756, 0.6505, 0.1372], ["Zn", 0.8031, 0.0566, 0.3297], ["Zn", 0.9576, 0.1296, 0.5024], ["O", 0.7588, 0.6919, 0.8589], ["Y", 0.3338, 0.6503, 0.7292], ["O", 0.9077, 0.3505, 0.0938], ["Zn", 0.9841, 0.9036, 0.1074], ["Zn", 0.778, 0.2522, 0.134], ["O", 0.6018, 0.3784, 0.4717], ["Zn", 0.3109, 0.7756, 0.9892], ["Y", 0.3235, 0.837, 0.4517], ["Zn", 0.7614, 0.7878, 0.2585], ["Zn", 0.982, 0.65, 0.3614], ["O", 0.0181, 0.5357, 0.2154], ["O", 0.7544, 0.9066, 0.3835], ["Zn", 0.8832, 0.3057, 0.9368], ["O", 0.5881, 0.6093, 0.4823], ["O", 0.3438, 0.5167, 0.5912], ["Zn", 0.2236, 0.7348, 0.2425], ["Zn", 0.5959, 0.7314, 0.5987], ["O", 0.0923, 0.1366, 0.6047], ["O", 0.6758, 0.3815, 0.182], ["O", 0.3107, 0.8694, 0.2616], ["O", 0.9697, 0.0466, 0.3575], ["O", 0.401, 0.803, 0.8357], ["Zn", 0.2807, 0.8903, 0.7486], ["O", 0.6235, 0.8821, 0.9002], ["Zn", 0.0051, 0.3987, 0.3784], ["Zn", 0.2745, 0.1347, 0.7697], ["Zn", 0.2129, 0.5478, 0.9478], ["Zn", 0.7299, 0.9884, 0.026], ["O", 0.3931, 0.0122, 0.7354], ["Zn", 0.1621, 0.0241, 0.9665], ["Zn", 0.0385, 0.1387, 0.2364], ["Zn", 0.4863, 0.6323, 0.3591], ["Zn", 0.2325, 0.2898, 0.2907], ["O", 0.9671, 0.7777, 0.4744], ["O", 0.8035, 0.4864, 0.5898], ["O", 0.8736, 0.0175, 0.6087], ["O", 0.1155, 0.366, 0.7089], ["O", 0.4719, 0.7535, 0.0583], ["O", 0.986, 0.8333, 0.7285], ["Zn", 0.7458, 0.5579, 0.4478], ["Zn", 0.2399, 0.5197, 0.4613], ["Zn", 0.8653, 0.7061, 0.7237], ["O", 0.5684, 0.054, 0.053], ["Zn", 0.7356, 0.5377, 0.9348], ["O", 0.3128, 0.6517, 0.3683], ["O", 0.0922, 0.4383, 0.9565], ["Zn", 0.5918, 0.8873, 0.3911], ["O", 0.5222, 0.6383, 0.7141], ["Zn", 0.7377, 0.8931, 0.7821], ["O", 0.9748, 0.6667, 0.9764], ["Zn", 0.0709, 0.3944, 0.1263], ["Zn", 0.7416, 0.1134, 0.601], ["Zn", 0.5683, 0.2051, 0.9825], ["O", 0.2983, 0.1538, 0.2109], ["Zn", 0.9837, 0.5288, 0.8662], ["Zn", 0.0598, 0.6527, 0.1114], ["O", 0.3526, 0.0339, 0.4729], ["O", 0.5652, 0.3882, 0.7235], ["Y", 0.8311, 0.4991, 0.1957], ["O", 0.4837, 0.5196, 0.2233], ["O", 0.5786, 0.1246, 0.5871], ["O", 0.3063, 0.9433, 0.0175], ["O", 0.5782, 0.7535, 0.2748], ["O", 0.5683, 0.5303, 0.956], ["O", 0.8079, 0.0126, 0.8678], ["O", 0.5147, 0.9838, 0.2844], ["O", 0.9837, 0.2083, 0.8432], ["Zn", 0.2548, 0.9968, 0.1725], ["O", 0.5638, 0.137, 0.8301], ["Zn", 0.5206, 0.4855, 0.5873], ["Zn", 0.1469, 0.2898, 0.5576], ["Zn", 0.0324, 0.8923, 0.3616], ["Zn", 0.7319, 0.4065, 0.7204], ["O", 0.1524, 0.9101, 0.4698], ["O", 0.2049, 0.6992, 0.8777], ["O", 0.8175, 0.863, 0.1129], ["O", 0.0925, 0.0249, 0.1385], ["O", 0.247, 0.3863, 0.15], ["Y", 0.5626, 0.7106, 0.8816], ["Zn", 0.5566, 0.4235, 0.0839], ["O", 0.2487, 0.781, 0.6258], ["Zn", 0.7922, 0.3365, 0.4903], ["O", 0.7326, 0.6183, 0.0872], ["O", 0.0663, 0.5359, 0.4571], ["Zn", 0.47, 0.0055, 0.5912], ["O", 0.3277, 0.4914, 0.838], ["O", 0.789, 0.2457, 0.6975], ["O", 0.0636, 0.2888, 0.2673], ["Zn", 0.2832, 0.4019, 0.6991], ["Zn", 0.1263, 0.2969, 0.8687], ["O", 0.9667, 0.3035, 0.5254], ["O", 0.7294, 0.244, 0.9717], ["Zn", 0.5708, 0.3848, 0.3126], ["O", 0.3453, 0.2532, 0.6904], ["O", 0.7661, 0.1769, 0.4434], ["Zn", 0.0586, 0.7751, 0.8682], ["O", 0.7417, 0.8003, 0.6463], ["Zn", 0.5073, 0.2291, 0.7069], ["Zn", 0.8378, 0.8735, 0.5259], ["Zn", 0.596, 0.1056, 0.2056], ["Zn", 0.4683, 0.8612, 0.1844], ["Zn", 0.8241, 0.7395, 0.0033], ["Zn", 0.4004, 0.106, 0.3322], ["O", 0.7639, 0.0979, 0.1775], ["Zn", 0.7323, 0.1559, 0.8285], ["Zn", 0.9718, 0.5092, 0.594], ["Zn", 0.5939, 0.2131, 0.4521], ["O", 0.2293, 0.1858, 0.9385], ["O", 0.5223, 0.22, 0.3063], ["Zn", 0.2034, 0.0522, 0.5314], ["Y", 0.469, 0.9813, 0.9045], ["O", 0.1714, 0.0078, 0.791], ["O", 0.0277, 0.9201, 0.9481], ["O", 0.501, 0.8512, 0.5263], ["Zn", 0.4766, 0.426, 0.8621], ["O", 0.8365, 0.442, 0.8511], ["Zn", 0.0816, 0.802, 0.5924]]}, "run_times": ["r²SCAN and HSE06 on the channel's crystal in our DFT code (8 atoms): 8 s on 16 vCPUs (Intel Xeon).", "melt, quench and vibrations of the glass with PET-MAD, 6 runs (131 atoms): 2,338 to 2,551 s each on 4 vCPUs (AMD EPYC).", "r²SCAN relaxation of the glass in our DFT code, 6 runs (131 atoms): 335 to 768 s each on 16 vCPUs (Intel Xeon).", "levels of the glass in our DFT code, once with HSE06 and twice with dielectric-dependent PBE0, 6 runs (131 atoms): 613 to 1,417 s each on 16 vCPUs (AMD EPYC, Intel Xeon).", "melt and quench of the insulator on the channel with PET-MAD, 10 runs (305 atoms): 718 to 2,008 s each on 16 vCPUs (AMD EPYC, Intel Xeon).", "r²SCAN relaxation of the stack in our DFT code, 10 runs (401 atoms): 384 to 842 s each on 16 vCPUs (Intel Xeon)."]}